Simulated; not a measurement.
{"formula": "Bi2O2Te", "space_group": "I4/mmm", "property": "refractive index and optical absorption", "method": {"name": "r²SCAN by independent particles, moved to HSE06's gap, without excitons, local fields, phonons or spin–orbit coupling", "program": "dft", "known_error": "In our tests on 54 crystals with direct gaps over 1.2 eV, it missed the refractive index measured below the gap by 3% on average, while Abbe numbers were about a quarter too high, and absorption near the edge was often only half the measured."}, "notes": ["If p, d or f levels of Bi and Te form a band edge, spin–orbit coupling mixes them, which can shrink the spread between polarisations.", "The remaining notes are on the crystal's structure and ground state.", "Without spin–orbit coupling, the gap in r²SCAN of a compound of Pb, Bi or Po can be far wider than the real one, as it is in PbTe and Bi₂Te₃.", "With spin–orbit coupling a gap in r²SCAN is usually too narrow, so it needn't be nearer the real one than the gap without."], "caution": "Some of these results are doubtful; see the notes after them.", "structure": {"cell": {"a": 3.989, "c": 12.79}, "sites": [["Bi", "4e", 0, 0, 0.3458], ["O", "4d", 0, 0.5, 0.25], ["Te", "2a", 0, 0, 0]], "relaxed_in": "r²SCAN", "starting_structure": "a calculated one from the Materials Project"}, "values": {"refractive_index_at_long_wavelengths": 3.54, "electronic_permittivity": 12.5, "refractive_index_at_589_nm": 4.42, "refractive_index_at_589_nm_by_polarisation": {"across c": 4.7, "along c": 3.88}, "birefringence_at_long_wavelengths": 0.435, "birefringence_at_589_nm": 0.824, "abbe_number": null, "onset_of_direct_absorption_at_1_per_μm_eV": 1.68, "onset_above_band_gap_eV": 1.38, "onset_of_direct_absorption_at_10_per_μm_eV": 1.91, "direct_absorption_at_589_nm_per_μm": 18, "efficiency_of_an_ideal_solar_cell_0.5_μm_thick_by_direct_absorption_percent": 1.2}, "ground_state": {"method": "r²SCAN", "program": "dft", "energy_above_hull_meV_per_atom": 0, "magnetic_order": "none"}, "notes_on_the_results": {"notes": ["Every transition is moved up by 0.25 eV, which makes the least direct gap 1.66 eV, as in HSE06. The band gap in HSE06 is 0.30 eV, and without phonons nothing is absorbed between the two.", "The transition across r²SCAN's least direct gap, at Γ, is allowed: its Kane energy 2|p|²/m is 7.3 eV, as a mean over polarisations (11 across c and 0.00 along c). That is summed over the 2 transitions within about 0.03 eV of the lowest.", "Some polarisation reaches 1 per μm at 1.67 eV, and at 2.23 eV all of them do, a spread of 0.56 eV. By axis, it is first reached at 1.67 eV across c and 2.23 eV along c.", "Up to 9 eV, the mean ε₂, smoothed, has peaks of 17 at 3.3 eV, 18 at 4.6 eV and 4.9 at 8.5 eV.", "Light of 589 nm lies above the direct gap, so the index there is the real part of a complex one, which we haven't tested and which can change fast with the wavelength. The mean index doesn't rise from 656 nm to 486, where it is 4.51 and 4.45, so it has no Abbe number.", "Sunlight (AM1.5G) offers 69.0 mA/cm² above the band gap of 0.30 eV, of which a film 500 nm thick on a mirror, with no reflection at its front, absorbs 23.1. With only the radiative loss of a perfect absorber with that gap, a film's efficiency would be 1.2%. That counts only direct absorption. With so indirect a gap a real film also absorbs with a phonon's help, as silicon does, and could be far more efficient.", "Spin–orbit coupling, which is left out, narrows the least direct gap by 0.63 eV, and may move the onsets by as much. A solar cell's efficiency could be far from this one.", "The onsets share the error of HSE06's gap. In our tests on 27 semiconductors to which it gave under 1 eV, HSE06 missed the measured gap by 0.2 eV on average."]}, "run_times": {"this_property": ["HSE06 single point with band energies (5 atoms, 147 k-points, bands at 4 k-points): 21 s on 16 vCPUs (AMD EPYC).", "r²SCAN single point with independent-particle optics, 2 runs (5 atoms, 400 k-points): 4 s (1 k-point for the optics, 8 empty bands) and 57 s (21 empty bands) on 4 vCPUs (AMD EPYC).", "Together these used 9.7 vCPU-minutes."]}}